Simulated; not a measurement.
{"material": "amorphous Zr₀.₇Nb₀.₃O₂.₁₅ on 4H-SiC", "family": "amorphous insulators on GaN and silicon carbide", "design": {"channel": "4H-SiC", "host": "Zr", "guest": "Nb", "share": 0.3, "nitrogen": 0}, "what": "one cell of amorphous Zr₀.₇Nb₀.₃O₂.₁₅", "formula": "Nb10Zr23O71", "method": "Quenched from the melt with the learned potential PET-MAD, which also gave the vibrations, and relaxed with its cell in r²SCAN (our DFT code). The gap with vibrations is from one snapshot, so its difference from the gap at rest is noisy. A gap is at Γ. It passes over one filled level for every 20 anions, and up to as many empty ones that are spread over fewer than ten atoms. The optical permittivity is from r²SCAN in VASP.", "check_against_measurements": {"summary": "Barriers for holes were compared with 18 photoemission values from three groups, mostly of simple oxides on GaN. A change of insulator within one group's values was 0.63 eV off, against 1.03 eV for predicting no change, but among the metal oxides alone it was hardly better than predicting no change. Barriers for electrons failed the same check (1.6 eV off, no better than no change), and oxynitrides, the interface's own dipole and the other properties are unchecked.", "properties": {"barrier for holes": {"bar": "missed, with an error in a change of 0.63 eV, where 0.5 was allowed and predicting no change gives 1.03", "least_change_taken_as_resolved": "0.65 eV"}}, "failed": {"barrier for electrons": "an error in a change of 1.63 eV, against a bar of 0.50 and 1.60 for predicting no change"}}, "known_limit": "Against 12 measured cases on GaN and SiC, ten of this method's conduction edges were within about 0.8 eV, as often high as low. MgO's was about 3 eV too low, and that of an oxide of Al and Ti 1.5 eV too high. So a change in the barrier for electrons between insulators was no better than predicting none.", "caveats": ["By our own rule, a cell is partly crystallised if its cations' strongest Bragg peak is over half a perfect crystal's. Glassy ones have 0.15 to 0.4 of it, and some lie between.", "The hybrid's gaps of these glasses can miss those of real films by about 2 eV either way. Silica's is 9.9 eV against a measured 8.9 (Afanas'ev and Stesmans, 2000), and MgO's barriers on GaN are 2.3 eV for holes and 0.1 for electrons, against a measured 1.2 and 2.8 (Supardan and colleagues, 2019)."], "quench_ps": 14.4, "partly_crystallised": false, "density_g_cm3": 5.057, "optical_permittivity_zz": 4.607, "gap_ev": {"r2scan": 3.862, "hse06": 4.823, "dielectric_dependent_pbe0": 5.303, "dielectric_dependent_pbe0_with_vibrations": 4.845}, "cations": {"Nb": {"anions_around": 5.9, "median_bond_angstrom": 1.978}, "Zr": {"anions_around": 6.696, "median_bond_angstrom": 2.128}}, "largest_force_left_ev_angstrom": 0.047, "structure_from_learned_potential": {"lattice_angstrom": [[11.086, 0.0, 0.0], [0.0, 11.086, 0.0], [0.0, 0.0, 11.086]], "sites_fractional": [["Nb", 0.0599, 0.6463, 0.5333], ["Nb", 0.358, 0.4746, 0.2803], ["O", 0.408, 0.2015, 0.7956], ["O", 0.6501, 0.28, 0.2779], ["O", 0.2853, 0.4777, 0.9862], ["O", 0.566, 0.7585, 0.4072], ["O", 0.0899, 0.0245, 0.3036], ["Zr", 0.0442, 0.6264, 0.2144], ["O", 0.8385, 0.3835, 0.8299], ["O", 0.6902, 0.8639, 0.5531], ["Nb", 0.2061, 0.0674, 0.1733], ["O", 0.4652, 0.7483, 0.1131], ["O", 0.0527, 0.4158, 0.8953], ["Zr", 0.8818, 0.4602, 0.9959], ["Nb", 0.9579, 0.7134, 0.7946], ["Zr", 0.1906, 0.84, 0.9755], ["O", 0.1245, 0.7055, 0.0726], ["O", 0.6257, 0.106, 0.8264], ["O", 0.3428, 0.7443, 0.9036], ["O", 0.3736, 0.102, 0.104], ["O", 0.1413, 0.6442, 0.8289], ["Nb", 0.1628, 0.3608, 0.0208], ["Zr", 0.4663, 0.0967, 0.9314], ["O", 0.2118, 0.303, 0.4134], ["Zr", 0.2281, 0.1285, 0.7645], ["O", 0.6656, 0.6589, 0.05], ["O", 0.8415, 0.0346, 0.7745], ["Zr", 0.5012, 0.176, 0.273], ["O", 0.5179, 0.9964, 0.6485], ["O", 0.5184, 0.9254, 0.9741], ["O", 0.8282, 0.1797, 0.9542], ["O", 0.0406, 0.8601, 0.8646], ["O", 0.3812, 0.6657, 0.3087], ["O", 0.9024, 0.2475, 0.662], ["Zr", 0.1841, 0.1195, 0.4595], ["O", 0.316, 0.1808, 0.5861], ["Zr", 0.5355, 0.7299, 0.936], ["Zr", 0.2785, 0.3692, 0.5739], ["O", 0.3868, 0.3138, 0.2483], ["O", 0.052, 0.7855, 0.6353], ["O", 0.1942, 0.4859, 0.2225], ["O", 0.0154, 0.414, 0.1133], ["Zr", 0.9378, 0.0242, 0.9523], ["Zr", 0.9148, 0.9629, 0.3051], ["O", 0.233, 0.6733, 0.5647], ["O", 0.7669, 0.3734, 0.1011], ["O", 0.3483, 0.4966, 0.446], ["Zr", 0.9902, 0.9625, 0.668], ["O", 0.3033, 0.0879, 0.3213], ["O", 0.7819, 0.3613, 0.4664], ["O", 0.9644, 0.4882, 0.3371], ["O", 0.4689, 0.362, 0.5878], ["O", 0.2098, 0.2349, 0.9335], ["Zr", 0.5427, 0.4932, 0.6921], ["O", 0.5116, 0.5051, 0.2086], ["Zr", 0.7787, 0.4255, 0.3004], ["Zr", 0.4511, 0.9233, 0.1424], ["O", 0.0536, 0.0843, 0.8126], ["O", 0.5238, 0.1357, 0.4555], ["O", 0.6232, 0.7968, 0.8018], ["Zr", 0.5688, 0.671, 0.2425], ["O", 0.8822, 0.6368, 0.9243], ["O", 0.1516, 0.2361, 0.1618], ["Zr", 0.5355, 0.9438, 0.4712], ["O", 0.4931, 0.5692, 0.8531], ["O", 0.9275, 0.9967, 0.502], ["O", 0.1023, 0.0029, 0.0442], ["O", 0.1558, 0.0237, 0.6151], ["O", 0.8281, 0.8757, 0.983], ["Nb", 0.7155, 0.6875, 0.5069], ["Zr", 0.763, 0.1869, 0.1461], ["Zr", 0.523, 0.1884, 0.6413], ["O", 0.0199, 0.212, 0.4485], ["O", 0.0971, 0.6908, 0.3751], ["O", 0.8893, 0.2688, 0.2739], ["O", 0.8911, 0.0493, 0.1395], ["O", 0.7029, 0.8169, 0.2118], ["O", 0.3051, 0.0032, 0.8796], ["O", 0.6992, 0.5742, 0.6277], ["O", 0.1017, 0.4758, 0.5619], ["O", 0.5937, 0.1326, 0.0997], ["O", 0.8483, 0.8169, 0.7255], ["Zr", 0.8346, 0.1917, 0.4731], ["Nb", 0.7709, 0.2227, 0.7821], ["Nb", 0.3745, 0.6982, 0.4805], ["Zr", 0.0019, 0.3937, 0.7118], ["O", 0.6321, 0.3251, 0.7432], ["O", 0.1569, 0.3005, 0.7028], ["O", 0.5273, 0.9829, 0.2885], ["O", 0.4851, 0.6423, 0.5935], ["O", 0.9397, 0.7999, 0.2164], ["O", 0.7746, 0.0732, 0.3372], ["Zr", 0.6835, 0.9414, 0.725], ["Nb", 0.8065, 0.7552, 0.0974], ["O", 0.3278, 0.4934, 0.7153], ["O", 0.7106, 0.1435, 0.6147], ["Nb", 0.2934, 0.5836, 0.8522], ["O", 0.7005, 0.5852, 0.3595], ["Zr", 0.0586, 0.3389, 0.3061], ["O", 0.3713, 0.8681, 0.4826], ["O", 0.9531, 0.5779, 0.6876], ["O", 0.8713, 0.5913, 0.1473], ["O", 0.2707, 0.8985, 0.1406], ["O", 0.8785, 0.6969, 0.4859]]}, "structure_after_r2scan": {"lattice_angstrom": [[11.14, 0.111, 0.102], [0.111, 11.066, 0.033], [0.102, 0.033, 11.092]], "sites_fractional": [["Nb", 0.0523, 0.6483, 0.5374], ["Nb", 0.3521, 0.4757, 0.2807], ["O", 0.3977, 0.2032, 0.7837], ["O", 0.6527, 0.2824, 0.2786], ["O", 0.28, 0.4691, 0.9878], ["O", 0.5632, 0.7598, 0.4116], ["O", 0.1047, 0.0186, 0.2988], ["Zr", 0.0419, 0.6338, 0.2215], ["O", 0.8353, 0.3816, 0.8334], ["O", 0.6829, 0.8576, 0.567], ["Nb", 0.2277, 0.062, 0.1699], ["O", 0.4736, 0.7599, 0.108], ["O", 0.05, 0.4142, 0.8911], ["Zr", 0.8819, 0.4612, 0.9961], ["Nb", 0.9631, 0.7194, 0.8031], ["Zr", 0.2009, 0.8441, 0.9795], ["O", 0.1297, 0.7203, 0.0873], ["O", 0.6209, 0.1161, 0.8265], ["O", 0.3454, 0.7378, 0.9042], ["O", 0.3961, 0.109, 0.0886], ["O", 0.1426, 0.6451, 0.835], ["Nb", 0.16, 0.35, 0.0135], ["Zr", 0.4477, 0.0858, 0.9093], ["O", 0.2073, 0.3086, 0.4107], ["Zr", 0.2194, 0.1281, 0.7501], ["O", 0.6694, 0.6506, 0.0469], ["O", 0.8341, 0.035, 0.778], ["Zr", 0.5102, 0.174, 0.284], ["O", 0.5172, 0.9976, 0.6633], ["O", 0.5369, 0.9237, 0.9444], ["O", 0.8273, 0.1771, 0.956], ["O", 0.045, 0.8611, 0.8743], ["O", 0.3766, 0.6713, 0.3127], ["O", 0.9009, 0.2473, 0.662], ["Zr", 0.1841, 0.121, 0.453], ["O", 0.311, 0.1807, 0.5768], ["Zr", 0.5358, 0.7185, 0.9326], ["Zr", 0.2755, 0.3696, 0.5698], ["O", 0.3961, 0.3166, 0.2609], ["O", 0.0481, 0.7882, 0.6389], ["O", 0.1882, 0.4929, 0.2286], ["O", 0.0148, 0.4018, 0.109], ["Zr", 0.944, 0.0229, 0.955], ["Zr", 0.9273, 0.9669, 0.3052], ["O", 0.2242, 0.6721, 0.5627], ["O", 0.769, 0.3763, 0.1039], ["O", 0.3466, 0.499, 0.447], ["Zr", 0.9827, 0.9658, 0.6661], ["O", 0.3098, 0.099, 0.3159], ["O", 0.7794, 0.3637, 0.4646], ["O", 0.9633, 0.4883, 0.3344], ["O", 0.4666, 0.3605, 0.5851], ["O", 0.2046, 0.2246, 0.9229], ["Zr", 0.5373, 0.4891, 0.6903], ["O", 0.4983, 0.5126, 0.1979], ["Zr", 0.78, 0.4287, 0.2988], ["Zr", 0.5086, 0.9362, 0.1327], ["O", 0.0485, 0.0833, 0.8078], ["O", 0.5316, 0.1332, 0.4625], ["O", 0.6321, 0.7684, 0.7959], ["Zr", 0.5565, 0.6734, 0.2435], ["O", 0.8842, 0.6417, 0.9305], ["O", 0.165, 0.2369, 0.1578], ["Zr", 0.5306, 0.9398, 0.484], ["O", 0.4876, 0.5581, 0.8555], ["O", 0.9262, 0.9956, 0.5004], ["O", 0.113, 0.0051, 0.046], ["O", 0.1488, 0.0251, 0.6074], ["O", 0.8283, 0.8777, 0.9862], ["Nb", 0.7102, 0.6864, 0.507], ["Zr", 0.7719, 0.1865, 0.1512], ["Zr", 0.5282, 0.1909, 0.6421], ["O", 0.0195, 0.2086, 0.4418], ["O", 0.0853, 0.7019, 0.3791], ["O", 0.8911, 0.2699, 0.2736], ["O", 0.9047, 0.0522, 0.1401], ["O", 0.676, 0.8302, 0.189], ["O", 0.2994, 0.9959, 0.863], ["O", 0.6919, 0.5664, 0.6195], ["O", 0.0954, 0.478, 0.5604], ["O", 0.6168, 0.0986, 0.133], ["O", 0.8508, 0.8229, 0.736], ["Zr", 0.8345, 0.1934, 0.4731], ["Nb", 0.7687, 0.2216, 0.7839], ["Nb", 0.3684, 0.6999, 0.4856], ["Zr", 0.9962, 0.3952, 0.7112], ["O", 0.6313, 0.3287, 0.7416], ["O", 0.1507, 0.2996, 0.6969], ["O", 0.5062, 0.9779, 0.3037], ["O", 0.4753, 0.6418, 0.5982], ["O", 0.9185, 0.8021, 0.2236], ["O", 0.7824, 0.0745, 0.337], ["Zr", 0.6761, 0.9328, 0.7461], ["Nb", 0.7993, 0.7539, 0.0949], ["O", 0.3215, 0.489, 0.7163], ["O", 0.7127, 0.1469, 0.6153], ["Nb", 0.2929, 0.5777, 0.8549], ["O", 0.6991, 0.5918, 0.3507], ["Zr", 0.0598, 0.3388, 0.2989], ["O", 0.3672, 0.8696, 0.5007], ["O", 0.9528, 0.5827, 0.696], ["O", 0.876, 0.5941, 0.1471], ["O", 0.3048, 0.9125, 0.1253], ["O", 0.873, 0.6949, 0.4922]]}, "run_times": ["r²SCAN and HSE06 on the channel's crystal in our DFT code (8 atoms): 8 s on 16 vCPUs (Intel Xeon).", "melt, quench and vibrations of the glass with PET-MAD, 6 runs (104 atoms): 1,535 to 2,185 s each on 4 vCPUs (AMD EPYC).", "r²SCAN relaxation of the glass in our DFT code, 6 runs (104 atoms): 171 to 678 s each on 16 vCPUs (AMD EPYC, Intel Xeon).", "levels of the glass in our DFT code, once with HSE06 and twice with dielectric-dependent PBE0, 6 runs (104 atoms): 225 to 460 s each on 16 vCPUs (AMD EPYC, Intel Xeon).", "melt and quench of the insulator on the channel with PET-MAD, 10 runs (265 atoms): 949 to 1,619 s each on 16 vCPUs (AMD EPYC).", "r²SCAN relaxation of the stack in our DFT code, 10 runs (361 atoms): 207 to 441 s each on 16 vCPUs (AMD EPYC, Intel Xeon)."]}